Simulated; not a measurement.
{"formula": "TiF3", "space_group": "C2/c", "property": "a calculation that gave no result", "of": {"calculation": "a swap", "settings": {"elements": "electronegative"}}, "method": {"name": "a swap, for the crystal as relaxed in r²SCAN+U (U = 1.4 eV on Ti)", "program": "dft"}, "notes": ["The remaining notes are on the crystal's structure and ground state.", "In our tests on five chlorides and bromides, the gap in r²SCAN with a U was up to 1.5 eV too narrow. We have tested no fluoride, whose gap may be several eV too narrow.", "r²SCAN+U can choose the wrong magnetic order, or give one to a crystal that really has none.", "A U can give moments to a compound with one d electron that really has none, as it does the metal SrVO₃, and VO₂, whose ions really pair.", "With a U, an order of the d orbitals can distort a crystal far more than it really does."], "caution": "Some of these results are doubtful; see the notes after them.", "structure": {"cell": {"a": 8.957, "b": 5.312, "c": 5.487, "beta": 122.1}, "sites": [["Ti", "4c", 0.25, 0.25, 0], ["F", "4e", 0, 0.6457, 0.25], ["F", "8f", 0.2007, 0.051, 0.2444]], "relaxed_in": "r²SCAN+U (U = 1.4 eV on Ti)", "starting_structure": "a measured one from the Crystallography Open Database"}, "ground_state": {"method": "r²SCAN+U", "program": "dft", "energy_above_hull_meV_per_atom": 0, "magnetic_order": "ferromagnetic"}, "notes_on_the_results": {"notes": ["Those differ slightly, which adds to the error of any difference between the runs, and can by itself fail a check.", "It was stopped before it finished.", "The remaining notes are on the crystal's structure and ground state.", "The crystal's relaxation began in space group R-3c with 8 atoms in the primitive cell, and didn't keep that symmetry."]}, "run_times": {"this_calculation": ["The learned potential PET-OMat, relaxations of a supercell with an antisite pair, 2 runs (64 atoms): 44 s (6 defect positions) and 2.4 min (14 defect positions) on 16 vCPUs.", "r²SCAN+U relaxation in a fixed cell, 14 runs (64 atoms, 8 k-points, spin-polarised): from 71 s (3 steps) to 16 min (57 steps) on 16 vCPUs, summing to 79 min.", "r²SCAN+U single point, 20 runs (spin-polarised): from 5 s (8 atoms, 6×6×6 k-mesh) to 3.7 min (64 atoms, 8 k-points) on 16 vCPUs, summing to 31 min.", "r²SCAN+U single point (8 atoms, 64 k-points, spin-polarised): 12 s on 4 vCPUs (Intel Xeon).", "r²SCAN+U relaxation in a fixed cell, unconverged, 4 runs (64 atoms, 8 k-points, spin-polarised, 60 steps): 9.1 to 24 min each on 16 vCPUs, summing to 72 min.", "r²SCAN+U relaxation in a fixed cell, with its SCF unconverged, 11 runs (64 atoms, 8 k-points, spin-polarised): from 5.9 min to 22 min (1 step) on 16 vCPUs (Intel Xeon), summing to 2.4 h.", "r²SCAN+U relaxation in a fixed cell, 9 runs (64 atoms, 8 k-points, spin-polarised): from 1.9 h (36 steps) to 4.8 h (42 steps) on 32 vCPUs, summing to 27 h.", "r²SCAN+U relaxation in a fixed cell, unfinished, 2 runs (64 atoms, 8 k-points, spin-polarised): 5.0 h each on 32 vCPUs (Intel Xeon).", "r²SCAN+U single point, 2 runs (64 atoms, 8 k-points, spin-polarised): 20 to 28 min each on 16 vCPUs (Intel Xeon).", "Together these used 1288 vCPU-hours."]}}